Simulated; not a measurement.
{"material": "amorphous Al₀.₈Zr₀.₂O₁.₆ on 4H-SiC", "family": "amorphous insulators on GaN and silicon carbide", "design": {"channel": "4H-SiC", "host": "Al", "guest": "Zr", "share": 0.2, "nitrogen": 0}, "what": "one periodic stack of amorphous Al₀.₈Zr₀.₂O₁.₆ and 4H-SiC(0001), with two interfaces", "formula": "Al32Zr8C120H24O76Si120", "method": "Quenched from the melt with the learned potential PET-MAD, and partly relaxed in r²SCAN with the channel's inner planes held. The barriers use this stack's line-up, HSE06 edges for the channel, and dielectric-dependent PBE0 edges for the vibrating glass. The channel is two mirrored halves, whose backs are capped with hydrogen and face each other across a gap.", "check_against_measurements": {"summary": "Barriers for holes were compared with 18 photoemission values from three groups, mostly of simple oxides on GaN. A change of insulator within one group's values was 0.63 eV off, against 1.03 eV for predicting no change, but among the metal oxides alone it was hardly better than predicting no change. Barriers for electrons failed the same check (1.6 eV off, no better than no change), and oxynitrides, the interface's own dipole and the other properties are unchecked.", "properties": {"barrier for holes": {"bar": "missed, with an error in a change of 0.63 eV, where 0.5 was allowed and predicting no change gives 1.03", "least_change_taken_as_resolved": "0.65 eV"}}, "failed": {"barrier for electrons": "an error in a change of 1.63 eV, against a bar of 0.50 and 1.60 for predicting no change"}}, "caveats": ["The hybrid's gaps of these glasses can miss those of real films by about 2 eV either way. Silica's is 9.9 eV against a measured 8.9 (Afanas'ev and Stesmans, 2000), and MgO's barriers on GaN are 2.3 eV for holes and 0.1 for electrons, against a measured 1.2 and 2.8 (Supardan and colleagues, 2019)."], "caution": "Some of these results are doubtful; see the notes after them.", "against_photoemission": "This very pair wasn't compared. In the check's Al₂O₃ on 4H-SiC, the insulator's conduction edge over the channel's valence edge is 0.82 eV below one group's measured value, and the barrier for holes is 0.71 eV above one group's measured value. This design may miss by another amount.", "quench_ps": 13.8, "barriers_ev": {"electrons": 1.1, "holes": 2.683}, "r2scan_gap_at_one_k_point_ev": 2.383, "largest_force_left_ev_angstrom": 0.133, "structure_from_learned_potential": {"lattice_angstrom": [[9.228, 5.328, 0.0], [-9.228, 5.328, 0.0], [0.0, 0.0, 45.043]], "sites_fractional": [["Si", 0.9998, 0.5036, 0.6072], ["Si", 0.1661, 0.8337, 0.6092], ["Si", 0.9964, 0.002, 0.6099], ["Si", 0.169, 0.3341, 0.6101], ["Si", 0.3315, 0.6667, 0.6074], ["Si", 0.3326, 0.1689, 0.6089], ["Si", 0.4943, 0.4979, 0.6073], ["Si", 0.667, 0.8377, 0.6065], ["Si", 0.4991, 0.0051, 0.6089], ["Si", 0.6659, 0.3344, 0.6082], ["Si", 0.8296, 0.6664, 0.6067], ["Si", 0.8307, 0.1686, 0.608], ["C", 0.1653, 0.668, 0.5934], ["C", 0.3312, 0.0016, 0.595], ["C", 0.1647, 0.1663, 0.5953], ["C", 0.3316, 0.4998, 0.5939], ["C", 0.4994, 0.8367, 0.595], ["C", 0.4997, 0.3346, 0.5944], ["C", 0.6626, 0.6669, 0.5942], ["C", 0.8327, 0.0025, 0.5936], ["C", 0.6657, 0.1696, 0.5941], ["C", 0.832, 0.5008, 0.5939], ["C", 0.9981, 0.8347, 0.5957], ["C", 0.0013, 0.3358, 0.5959], ["Si", 0.1663, 0.6669, 0.5521], ["Si", 0.3327, 0.0003, 0.5529], ["Si", 0.1661, 0.1664, 0.5531], ["Si", 0.3326, 0.4994, 0.5523], ["Si", 0.4999, 0.8343, 0.5526], ["Si", 0.4998, 0.3332, 0.5524], ["Si", 0.6657, 0.6665, 0.5521], ["Si", 0.8335, 0.0006, 0.5522], ["Si", 0.6663, 0.1671, 0.5524], ["Si", 0.8332, 0.4999, 0.5521], ["Si", 0.0001, 0.834, 0.553], ["Si", 0.0007, 0.3338, 0.553], ["C", 0.1667, 0.5, 0.5386], ["C", 0.3333, 0.8333, 0.5386], ["C", 0.1667, 1.0, 0.5386], ["C", 0.3333, 0.3333, 0.5386], ["C", 0.5, 0.6667, 0.5386], ["C", 0.5, 0.1667, 0.5386], ["C", 0.6667, 0.5, 0.5386], ["C", 0.8333, 0.8333, 0.5386], ["C", 0.6667, 1.0, 0.5386], ["C", 0.8333, 0.3333, 0.5386], ["C", 0.0, 0.6667, 0.5386], ["C", 0.0, 0.1667, 0.5386], ["Si", 0.1667, 0.5, 0.4966], ["Si", 0.3333, 0.8333, 0.4966], ["Si", 0.1667, 1.0, 0.4966], ["Si", 0.3333, 0.3333, 0.4966], ["Si", 0.5, 0.6667, 0.4966], ["Si", 0.5, 0.1667, 0.4966], ["Si", 0.6667, 0.5, 0.4966], ["Si", 0.8333, 0.8333, 0.4966], ["Si", 0.6667, 1.0, 0.4966], ["Si", 0.8333, 0.3333, 0.4966], ["Si", 0.0, 0.6667, 0.4966], ["Si", 0.0, 0.1667, 0.4966], ["C", 0.1667, 0.6667, 0.4826], ["C", 0.3333, 0.0, 0.4826], ["C", 0.1667, 0.1667, 0.4826], ["C", 0.3333, 0.5, 0.4826], ["C", 0.5, 0.8333, 0.4826], ["C", 0.5, 0.3333, 0.4826], ["C", 0.6667, 0.6667, 0.4826], ["C", 0.8333, 0.0, 0.4826], ["C", 0.6667, 0.1667, 0.4826], ["C", 0.8333, 0.5, 0.4826], ["C", 0.0, 0.8333, 0.4826], ["C", 0.0, 0.3333, 0.4826], ["Si", 0.1667, 0.6667, 0.4407], ["Si", 0.3333, 0.0, 0.4407], ["Si", 0.1667, 0.1667, 0.4407], ["Si", 0.3333, 0.5, 0.4407], ["Si", 0.5, 0.8333, 0.4407], ["Si", 0.5, 0.3333, 0.4407], ["Si", 0.6667, 0.6667, 0.4407], ["Si", 0.8333, 0.0, 0.4407], ["Si", 0.6667, 0.1667, 0.4407], ["Si", 0.8333, 0.5, 0.4407], ["Si", 0.0, 0.8333, 0.4407], ["Si", 0.0, 0.3333, 0.4407], ["C", 1.0, 0.5, 0.4269], ["C", 0.1667, 0.8333, 0.4269], ["C", 0.0, 0.0, 0.4269], ["C", 0.1667, 0.3333, 0.4269], ["C", 0.3333, 0.6667, 0.4269], ["C", 0.3333, 0.1667, 0.4269], ["C", 0.5, 0.5, 0.4269], ["C", 0.6667, 0.8333, 0.4269], ["C", 0.5, 1.0, 0.4269], ["C", 0.6667, 0.3333, 0.4269], ["C", 0.8333, 0.6667, 0.4269], ["C", 0.8333, 0.1667, 0.4269], ["Si", 1.0, 0.5, 0.3848], ["Si", 0.1667, 0.8333, 0.3848], ["Si", 0.0, 0.0, 0.3848], ["Si", 0.1667, 0.3333, 0.3848], ["Si", 0.3333, 0.6667, 0.3848], ["Si", 0.3333, 0.1667, 0.3848], ["Si", 0.5, 0.5, 0.3848], ["Si", 0.6667, 0.8333, 0.3848], ["Si", 0.5, 1.0, 0.3848], ["Si", 0.6667, 0.3333, 0.3848], ["Si", 0.8333, 0.6667, 0.3848], ["Si", 0.8333, 0.1667, 0.3848], ["C", 0.1667, 0.6667, 0.3708], ["C", 0.3333, 0.0, 0.3708], ["C", 0.1667, 0.1667, 0.3708], ["C", 0.3333, 0.5, 0.3708], ["C", 0.5, 0.8333, 0.3708], ["C", 0.5, 0.3333, 0.3708], ["C", 0.6667, 0.6667, 0.3708], ["C", 0.8333, 0.0, 0.3708], ["C", 0.6667, 0.1667, 0.3708], ["C", 0.8333, 0.5, 0.3708], ["C", 0.0, 0.8333, 0.3708], ["C", 0.0, 0.3333, 0.3708], ["H", 0.1667, 0.6667, 0.347], ["H", 0.3333, 0.0, 0.347], ["H", 0.1667, 0.1667, 0.347], ["H", 0.3333, 0.5, 0.347], ["H", 0.5, 0.8333, 0.347], ["H", 0.5, 0.3333, 0.347], ["H", 0.6667, 0.6667, 0.347], ["H", 0.8333, 0.0, 0.347], ["H", 0.6667, 0.1667, 0.347], ["H", 0.8333, 0.5, 0.347], ["H", 0.0, 0.8333, 0.347], ["H", 0.0, 0.3333, 0.347], ["Si", 0.0046, 0.5093, 0.9988], ["Si", 0.1647, 0.836, 0.9983], ["Si", 0.0057, 0.0066, 0.9993], ["Si", 0.1638, 0.3355, 0.9985], ["Si", 0.3372, 0.6725, 0.0007], ["Si", 0.3372, 0.1742, 0.9983], ["Si", 0.5078, 0.5095, 0.0], ["Si", 0.668, 0.8399, 0.0001], ["Si", 0.4995, 0.0021, 0.0005], ["Si", 0.6689, 0.3375, 0.0003], ["Si", 0.8354, 0.672, 0.0004], ["Si", 0.8331, 0.1735, 1.0], ["C", 0.1697, 0.6718, 0.0137], ["C", 0.332, 0.0039, 0.0128], ["C", 0.1703, 0.1733, 0.0133], ["C", 0.3347, 0.5016, 0.0127], ["C", 0.5012, 0.8373, 0.015], ["C", 0.5039, 0.34, 0.0134], ["C", 0.6708, 0.6737, 0.0146], ["C", 0.8368, 0.0071, 0.0129], ["C", 0.6673, 0.1712, 0.0142], ["C", 0.8359, 0.504, 0.0136], ["C", 0.0005, 0.8377, 0.0138], ["C", 0.0006, 0.3395, 0.0133], ["Si", 0.1672, 0.6677, 0.0556], ["Si", 0.3324, 0.0003, 0.0551], ["Si", 0.1675, 0.1679, 0.0554], ["Si", 0.3333, 0.4996, 0.0554], ["Si", 0.4999, 0.8338, 0.0562], ["Si", 0.5005, 0.3344, 0.0556], ["Si", 0.6675, 0.6679, 0.0561], ["Si", 0.834, 0.0012, 0.0554], ["Si", 0.6669, 0.1676, 0.056], ["Si", 0.8339, 0.5005, 0.0557], ["Si", 0.0001, 0.8342, 0.0556], ["Si", 0.0002, 0.3346, 0.0555], ["C", 0.1667, 0.5, 0.0698], ["C", 0.3333, 0.8333, 0.0698], ["C", 0.1667, 1.0, 0.0698], ["C", 0.3333, 0.3333, 0.0698], ["C", 0.5, 0.6667, 0.0698], ["C", 0.5, 0.1667, 0.0698], ["C", 0.6667, 0.5, 0.0698], ["C", 0.8333, 0.8333, 0.0698], ["C", 0.6667, 1.0, 0.0698], ["C", 0.8333, 0.3333, 0.0698], ["C", 0.0, 0.6667, 0.0698], ["C", 0.0, 0.1667, 0.0698], ["Si", 0.1667, 0.5, 0.1118], ["Si", 0.3333, 0.8333, 0.1118], ["Si", 0.1667, 1.0, 0.1118], ["Si", 0.3333, 0.3333, 0.1118], ["Si", 0.5, 0.6667, 0.1118], ["Si", 0.5, 0.1667, 0.1118], ["Si", 0.6667, 0.5, 0.1118], ["Si", 0.8333, 0.8333, 0.1118], ["Si", 0.6667, 1.0, 0.1118], ["Si", 0.8333, 0.3333, 0.1118], ["Si", 0.0, 0.6667, 0.1118], ["Si", 0.0, 0.1667, 0.1118], ["C", 0.1667, 0.6667, 0.1258], ["C", 0.3333, 0.0, 0.1258], ["C", 0.1667, 0.1667, 0.1258], ["C", 0.3333, 0.5, 0.1258], ["C", 0.5, 0.8333, 0.1258], ["C", 0.5, 0.3333, 0.1258], ["C", 0.6667, 0.6667, 0.1258], ["C", 0.8333, 0.0, 0.1258], ["C", 0.6667, 0.1667, 0.1258], ["C", 0.8333, 0.5, 0.1258], ["C", 0.0, 0.8333, 0.1258], ["C", 0.0, 0.3333, 0.1258], ["Si", 0.1667, 0.6667, 0.1677], ["Si", 0.3333, 0.0, 0.1677], ["Si", 0.1667, 0.1667, 0.1677], ["Si", 0.3333, 0.5, 0.1677], ["Si", 0.5, 0.8333, 0.1677], ["Si", 0.5, 0.3333, 0.1677], ["Si", 0.6667, 0.6667, 0.1677], ["Si", 0.8333, 0.0, 0.1677], ["Si", 0.6667, 0.1667, 0.1677], ["Si", 0.8333, 0.5, 0.1677], ["Si", 0.0, 0.8333, 0.1677], ["Si", 0.0, 0.3333, 0.1677], ["C", 1.0, 0.5, 0.1816], ["C", 0.1667, 0.8333, 0.1816], ["C", 0.0, 0.0, 0.1816], ["C", 0.1667, 0.3333, 0.1816], ["C", 0.3333, 0.6667, 0.1816], ["C", 0.3333, 0.1667, 0.1816], ["C", 0.5, 0.5, 0.1816], ["C", 0.6667, 0.8333, 0.1816], ["C", 0.5, 1.0, 0.1816], ["C", 0.6667, 0.3333, 0.1816], ["C", 0.8333, 0.6667, 0.1816], ["C", 0.8333, 0.1667, 0.1816], ["Si", 1.0, 0.5, 0.2236], ["Si", 0.1667, 0.8333, 0.2236], ["Si", 0.0, 0.0, 0.2236], ["Si", 0.1667, 0.3333, 0.2236], ["Si", 0.3333, 0.6667, 0.2236], ["Si", 0.3333, 0.1667, 0.2236], ["Si", 0.5, 0.5, 0.2236], ["Si", 0.6667, 0.8333, 0.2236], ["Si", 0.5, 1.0, 0.2236], ["Si", 0.6667, 0.3333, 0.2236], ["Si", 0.8333, 0.6667, 0.2236], ["Si", 0.8333, 0.1667, 0.2236], ["C", 0.1667, 0.6667, 0.2376], ["C", 0.3333, 0.0, 0.2376], ["C", 0.1667, 0.1667, 0.2376], ["C", 0.3333, 0.5, 0.2376], ["C", 0.5, 0.8333, 0.2376], ["C", 0.5, 0.3333, 0.2376], ["C", 0.6667, 0.6667, 0.2376], ["C", 0.8333, 0.0, 0.2376], ["C", 0.6667, 0.1667, 0.2376], ["C", 0.8333, 0.5, 0.2376], ["C", 0.0, 0.8333, 0.2376], ["C", 0.0, 0.3333, 0.2376], ["H", 0.1667, 0.6667, 0.2614], ["H", 0.3333, 0.0, 0.2614], ["H", 0.1667, 0.1667, 0.2614], ["H", 0.3333, 0.5, 0.2614], ["H", 0.5, 0.8333, 0.2614], ["H", 0.5, 0.3333, 0.2614], ["H", 0.6667, 0.6667, 0.2614], ["H", 0.8333, 0.0, 0.2614], ["H", 0.6667, 0.1667, 0.2614], ["H", 0.8333, 0.5, 0.2614], ["H", 0.0, 0.8333, 0.2614], ["H", 0.0, 0.3333, 0.2614], ["O", 0.3708, 0.9784, 0.7033], ["O", 0.7116, 0.3191, 0.8689], ["O", 0.7931, 0.6653, 0.7984], ["O", 0.9955, 0.5232, 0.6448], ["O", 0.825, 0.5456, 0.9162], ["O", 0.633, 0.7598, 0.9104], ["Al", 0.8281, 0.0125, 0.6606], ["Al", 0.6818, 0.5002, 0.9429], ["O", 0.1944, 0.6384, 0.6965], ["Al", 0.1574, 0.4732, 0.7163], ["O", 0.9828, 0.3331, 0.7115], ["O", 0.8322, 0.6548, 0.9636], ["Al", 0.4052, 0.2332, 0.9263], ["O", 0.4528, 0.1623, 0.8043], ["O", 0.1361, 0.3315, 0.9619], ["O", 0.7223, 0.1753, 0.7514], ["O", 0.2085, 0.4522, 0.8039], ["Al", 0.6395, 0.1529, 0.9444], ["O", 0.2099, 0.5788, 0.7499], ["Al", 0.0358, 0.9936, 0.8232], ["Zr", 0.2409, 0.2241, 0.8642], ["O", 0.0444, 0.6286, 0.7939], ["O", 0.494, 0.5025, 0.6452], ["Al", 0.7976, 0.5041, 0.878], ["Zr", 0.5158, 0.5689, 0.8862], ["Al", 0.5733, 0.2549, 0.8379], ["O", 0.931, 0.0598, 0.9154], ["Zr", 0.4188, 0.9413, 0.8149], ["O", 0.683, 0.8347, 0.6441], ["O", 0.5309, 0.0755, 0.8511], ["Al", 0.4274, 0.2949, 0.7858], ["O", 0.021, 0.0223, 0.9637], ["O", 0.2667, 0.2729, 0.7646], ["O", 0.2291, 0.1575, 0.9087], ["O", 0.4728, 0.4591, 0.8053], ["O", 0.3497, 0.1926, 0.6452], ["O", 0.152, 0.1835, 0.8208], ["O", 0.5141, 0.3248, 0.7499], ["O", 0.9517, 0.6282, 0.8579], ["Zr", 0.4827, 0.144, 0.677], ["Al", 0.648, 0.5655, 0.8235], ["Al", 0.8288, 0.5007, 0.6617], ["O", 0.5279, 0.4216, 0.9149], ["O", 0.0357, 0.3551, 0.9117], ["O", 0.6365, 0.9868, 0.8063], ["Zr", 0.1729, 0.5346, 0.9309], ["O", 0.3599, 0.7128, 0.8091], ["Al", 0.6163, 0.1448, 0.8855], ["O", 0.9559, 0.2148, 0.7833], ["O", 0.3729, 0.572, 0.9167], ["O", 0.6736, 0.5542, 0.8624], ["O", 0.5024, 0.026, 0.6445], ["O", 0.5751, 0.6929, 0.834], ["Al", 0.8892, 0.6413, 0.7302], ["Al", 0.062, 0.0106, 0.9267], ["O", 0.0479, 0.9138, 0.7889], ["O", 0.338, 0.4613, 0.8583], ["Al", 0.6522, 0.6617, 0.6589], ["Al", 0.133, 0.2772, 0.7901], ["O", 0.6668, 0.3355, 0.9623], ["Al", 0.6713, 0.3112, 0.7414], ["O", 0.9743, 0.0011, 0.6458], ["O", 0.8175, 0.7508, 0.7427], ["O", 0.813, 0.4815, 0.755], ["O", 0.1667, 0.8171, 0.645], ["O", 0.8519, 0.9218, 0.8158], ["O", 0.849, 0.5595, 0.6966], ["Al", 0.5122, 0.6859, 0.945], ["O", 0.6533, 0.8327, 0.9645], ["Zr", 0.3022, 0.8022, 0.7285], ["O", 0.5171, 0.1635, 0.9157], ["Zr", 0.1091, 0.7972, 0.875], ["O", 0.5382, 0.5364, 0.9633], ["O", 0.132, 0.6785, 0.9103], ["O", 0.1916, 0.3383, 0.6458], ["Zr", 0.6817, 0.8326, 0.724], ["O", 0.5125, 0.011, 0.9651], ["O", 0.782, 0.0251, 0.6984], ["Al", 0.8476, 0.5324, 0.7934], ["O", 0.4269, 0.2606, 0.8573], ["O", 0.6945, 0.0856, 0.9127], ["O", 0.6964, 0.4109, 0.8149], ["O", 0.8224, 0.1551, 0.6438], ["O", 0.1397, 0.8208, 0.963], ["Al", 0.7467, 0.954, 0.9032], ["O", 0.0753, 0.7569, 0.7388], ["Al", 0.9974, 0.6916, 0.9385], ["Al", 0.1976, 0.5974, 0.7883], ["O", 0.4916, 0.809, 0.7311], ["O", 0.7996, 0.6418, 0.6436], ["O", 0.101, 0.9874, 0.8583], ["O", 0.779, 0.9402, 0.7624], ["O", 0.7266, 0.9646, 0.866], ["Al", 0.1147, 0.8054, 0.7762], ["O", 0.3493, 0.6683, 0.9642], ["O", 0.8244, 0.1845, 0.9626], ["O", 0.6399, 0.6788, 0.6954], ["O", 0.4077, 0.2777, 0.6953], ["O", 0.3485, 0.1917, 0.9627], ["Al", 0.8516, 0.8357, 0.7795], ["O", 0.3021, 0.8789, 0.7734], ["O", 0.0165, 0.5303, 0.9621], ["O", 0.2858, 0.413, 0.7064], ["O", 0.0212, 0.8424, 0.9132], ["O", 0.6717, 0.2476, 0.7034], ["Al", 0.3625, 0.3279, 0.7293], ["Al", 0.3846, 0.5603, 0.8221], ["Al", 0.8083, 0.1975, 0.7141], ["O", 0.6783, 0.3458, 0.6451], ["Al", 0.7765, 0.0894, 0.7792], ["O", 0.2557, 0.8545, 0.8424], ["Al", 0.9747, 0.2172, 0.9383], ["Al", 0.3318, 0.3473, 0.668], ["O", 0.3171, 0.6601, 0.6429], ["Al", 0.1749, 0.6689, 0.6596], ["Al", 0.6894, 0.8901, 0.8322]]}, "structure_after_r2scan": {"lattice_angstrom": [[9.228, 5.328, 0.0], [-9.228, 5.328, 0.0], [0.0, 0.0, 45.043]], "sites_fractional": [["Si", 0.9998, 0.5, 0.6072], ["Si", 0.1661, 0.8297, 0.6097], ["Si", 0.9971, 0.9987, 0.61], ["Si", 0.1692, 0.3308, 0.6105], ["Si", 0.3315, 0.6635, 0.6076], ["Si", 0.3321, 0.1648, 0.6089], ["Si", 0.4934, 0.4938, 0.6073], ["Si", 0.6665, 0.8335, 0.6068], ["Si", 0.4988, 0.0007, 0.6088], ["Si", 0.6652, 0.3303, 0.6084], ["Si", 0.83, 0.6632, 0.607], ["Si", 0.8302, 0.1645, 0.6086], ["C", 0.1654, 0.665, 0.5936], ["C", 0.3307, 0.9979, 0.5951], ["C", 0.1647, 0.1634, 0.5953], ["C", 0.3313, 0.4971, 0.594], ["C", 0.4994, 0.8331, 0.5951], ["C", 0.4992, 0.3311, 0.5945], ["C", 0.6627, 0.6635, 0.5945], ["C", 0.8324, 0.9991, 0.5939], ["C", 0.6656, 0.166, 0.5943], ["C", 0.8318, 0.4978, 0.5941], ["C", 0.9984, 0.8316, 0.596], ["C", 0.0007, 0.3321, 0.5962], ["Si", 0.1663, 0.6664, 0.5523], ["Si", 0.3325, 0.9995, 0.553], ["Si", 0.1661, 0.1658, 0.5531], ["Si", 0.3325, 0.4989, 0.5524], ["Si", 0.5, 0.8337, 0.5527], ["Si", 0.4997, 0.3326, 0.5525], ["Si", 0.6656, 0.666, 0.5522], ["Si", 0.8333, 0.0001, 0.5524], ["Si", 0.6664, 0.1665, 0.5526], ["Si", 0.8331, 0.4994, 0.5522], ["Si", 0.0002, 0.8334, 0.5531], ["Si", 0.0007, 0.3331, 0.5532], ["C", 0.1667, 0.5, 0.5386], ["C", 0.3333, 0.8333, 0.5386], ["C", 0.1667, 1.0, 0.5386], ["C", 0.3333, 0.3333, 0.5386], ["C", 0.5, 0.6667, 0.5386], ["C", 0.5, 0.1667, 0.5386], ["C", 0.6667, 0.5, 0.5386], ["C", 0.8333, 0.8333, 0.5386], ["C", 0.6667, 1.0, 0.5386], ["C", 0.8333, 0.3333, 0.5386], ["C", 0.0, 0.6667, 0.5386], ["C", 0.0, 0.1667, 0.5386], ["Si", 0.1667, 0.5, 0.4966], ["Si", 0.3333, 0.8333, 0.4966], ["Si", 0.1667, 1.0, 0.4966], ["Si", 0.3333, 0.3333, 0.4966], ["Si", 0.5, 0.6667, 0.4966], ["Si", 0.5, 0.1667, 0.4966], ["Si", 0.6667, 0.5, 0.4966], ["Si", 0.8333, 0.8333, 0.4966], ["Si", 0.6667, 1.0, 0.4966], ["Si", 0.8333, 0.3333, 0.4966], ["Si", 0.0, 0.6667, 0.4966], ["Si", 0.0, 0.1667, 0.4966], ["C", 0.1667, 0.6667, 0.4826], ["C", 0.3333, 0.0, 0.4826], ["C", 0.1667, 0.1667, 0.4826], ["C", 0.3333, 0.5, 0.4826], ["C", 0.5, 0.8333, 0.4826], ["C", 0.5, 0.3333, 0.4826], ["C", 0.6667, 0.6667, 0.4826], ["C", 0.8333, 0.0, 0.4826], ["C", 0.6667, 0.1667, 0.4826], ["C", 0.8333, 0.5, 0.4826], ["C", 0.0, 0.8333, 0.4826], ["C", 0.0, 0.3333, 0.4826], ["Si", 0.1667, 0.6667, 0.4407], ["Si", 0.3333, 0.0, 0.4407], ["Si", 0.1667, 0.1667, 0.4407], ["Si", 0.3333, 0.5, 0.4407], ["Si", 0.5, 0.8333, 0.4407], ["Si", 0.5, 0.3333, 0.4407], ["Si", 0.6667, 0.6667, 0.4407], ["Si", 0.8333, 0.0, 0.4407], ["Si", 0.6667, 0.1667, 0.4407], ["Si", 0.8333, 0.5, 0.4407], ["Si", 0.0, 0.8333, 0.4407], ["Si", 0.0, 0.3333, 0.4407], ["C", 1.0, 0.5, 0.4269], ["C", 0.1667, 0.8333, 0.4269], ["C", 0.0, 0.0, 0.4269], ["C", 0.1667, 0.3333, 0.4269], ["C", 0.3333, 0.6667, 0.4269], ["C", 0.3333, 0.1667, 0.4269], ["C", 0.5, 0.5, 0.4269], ["C", 0.6667, 0.8333, 0.4269], ["C", 0.5, 1.0, 0.4269], ["C", 0.6667, 0.3333, 0.4269], ["C", 0.8333, 0.6667, 0.4269], ["C", 0.8333, 0.1667, 0.4269], ["Si", 1.0, 0.5, 0.3848], ["Si", 0.1667, 0.8333, 0.3848], ["Si", 0.0, 0.0, 0.3848], ["Si", 0.1667, 0.3333, 0.3848], ["Si", 0.3333, 0.6667, 0.3848], ["Si", 0.3333, 0.1667, 0.3848], ["Si", 0.5, 0.5, 0.3848], ["Si", 0.6667, 0.8333, 0.3848], ["Si", 0.5, 1.0, 0.3848], ["Si", 0.6667, 0.3333, 0.3848], ["Si", 0.8333, 0.6667, 0.3848], ["Si", 0.8333, 0.1667, 0.3848], ["C", 0.1667, 0.6667, 0.3708], ["C", 0.3333, 0.0, 0.3708], ["C", 0.1667, 0.1667, 0.3708], ["C", 0.3333, 0.5, 0.3708], ["C", 0.5, 0.8333, 0.3708], ["C", 0.5, 0.3333, 0.3708], ["C", 0.6667, 0.6667, 0.3708], ["C", 0.8333, 0.0, 0.3708], ["C", 0.6667, 0.1667, 0.3708], ["C", 0.8333, 0.5, 0.3708], ["C", 0.0, 0.8333, 0.3708], ["C", 0.0, 0.3333, 0.3708], ["H", 0.1667, 0.6667, 0.347], ["H", 0.3333, 0.0, 0.347], ["H", 0.1667, 0.1667, 0.347], ["H", 0.3333, 0.5, 0.347], ["H", 0.5, 0.8333, 0.347], ["H", 0.5, 0.3333, 0.347], ["H", 0.6667, 0.6667, 0.347], ["H", 0.8333, 0.0, 0.347], ["H", 0.6667, 0.1667, 0.347], ["H", 0.8333, 0.5, 0.347], ["H", 0.0, 0.8333, 0.347], ["H", 0.0, 0.3333, 0.347], ["Si", 0.0033, 0.5051, 0.9993], ["Si", 0.1637, 0.8327, 0.9983], ["Si", 0.0046, 0.0056, 0.9993], ["Si", 0.165, 0.3335, 0.9998], ["Si", 0.3363, 0.6683, 0.0006], ["Si", 0.3367, 0.1699, 0.9988], ["Si", 0.5066, 0.5048, 0.0004], ["Si", 0.6659, 0.8351, 1.0], ["Si", 0.4985, 0.9983, 0.0009], ["Si", 0.6679, 0.3327, 0.0006], ["Si", 0.8337, 0.6673, 0.0003], ["Si", 0.8323, 0.1691, 0.0005], ["C", 0.1692, 0.669, 0.0136], ["C", 0.3313, 0.0002, 0.013], ["C", 0.17, 0.1699, 0.0136], ["C", 0.335, 0.4992, 0.0132], ["C", 0.5002, 0.8337, 0.0149], ["C", 0.503, 0.336, 0.0135], ["C", 0.6699, 0.6702, 0.0146], ["C", 0.8353, 0.0029, 0.0129], ["C", 0.6668, 0.1674, 0.0144], ["C", 0.8349, 0.5006, 0.0137], ["C", 0.9993, 0.8359, 0.0132], ["C", 0.9997, 0.3362, 0.0136], ["Si", 0.1673, 0.6673, 0.0555], ["Si", 0.3321, 0.9994, 0.0552], ["Si", 0.1674, 0.1672, 0.0556], ["Si", 0.3335, 0.4993, 0.0556], ["Si", 0.4996, 0.8331, 0.0561], ["Si", 0.5004, 0.3338, 0.0557], ["Si", 0.6675, 0.6674, 0.056], ["Si", 0.8336, 0.0002, 0.0554], ["Si", 0.6669, 0.167, 0.0561], ["Si", 0.8337, 0.4998, 0.0558], ["Si", 0.9997, 0.834, 0.0554], ["Si", 0.9998, 0.334, 0.0557], ["C", 0.1667, 0.5, 0.0698], ["C", 0.3333, 0.8333, 0.0698], ["C", 0.1667, 1.0, 0.0698], ["C", 0.3333, 0.3333, 0.0698], ["C", 0.5, 0.6667, 0.0698], ["C", 0.5, 0.1667, 0.0698], ["C", 0.6667, 0.5, 0.0698], ["C", 0.8333, 0.8333, 0.0698], ["C", 0.6667, 1.0, 0.0698], ["C", 0.8333, 0.3333, 0.0698], ["C", 0.0, 0.6667, 0.0698], ["C", 0.0, 0.1667, 0.0698], ["Si", 0.1667, 0.5, 0.1118], ["Si", 0.3333, 0.8333, 0.1118], ["Si", 0.1667, 1.0, 0.1118], ["Si", 0.3333, 0.3333, 0.1118], ["Si", 0.5, 0.6667, 0.1118], ["Si", 0.5, 0.1667, 0.1118], ["Si", 0.6667, 0.5, 0.1118], ["Si", 0.8333, 0.8333, 0.1118], ["Si", 0.6667, 1.0, 0.1118], ["Si", 0.8333, 0.3333, 0.1118], ["Si", 0.0, 0.6667, 0.1118], ["Si", 0.0, 0.1667, 0.1118], ["C", 0.1667, 0.6667, 0.1258], ["C", 0.3333, 0.0, 0.1258], ["C", 0.1667, 0.1667, 0.1258], ["C", 0.3333, 0.5, 0.1258], ["C", 0.5, 0.8333, 0.1258], ["C", 0.5, 0.3333, 0.1258], ["C", 0.6667, 0.6667, 0.1258], ["C", 0.8333, 0.0, 0.1258], ["C", 0.6667, 0.1667, 0.1258], ["C", 0.8333, 0.5, 0.1258], ["C", 0.0, 0.8333, 0.1258], ["C", 0.0, 0.3333, 0.1258], ["Si", 0.1667, 0.6667, 0.1677], ["Si", 0.3333, 0.0, 0.1677], ["Si", 0.1667, 0.1667, 0.1677], ["Si", 0.3333, 0.5, 0.1677], ["Si", 0.5, 0.8333, 0.1677], ["Si", 0.5, 0.3333, 0.1677], ["Si", 0.6667, 0.6667, 0.1677], ["Si", 0.8333, 0.0, 0.1677], ["Si", 0.6667, 0.1667, 0.1677], ["Si", 0.8333, 0.5, 0.1677], ["Si", 0.0, 0.8333, 0.1677], ["Si", 0.0, 0.3333, 0.1677], ["C", 1.0, 0.5, 0.1816], ["C", 0.1667, 0.8333, 0.1816], ["C", 0.0, 0.0, 0.1816], ["C", 0.1667, 0.3333, 0.1816], ["C", 0.3333, 0.6667, 0.1816], ["C", 0.3333, 0.1667, 0.1816], ["C", 0.5, 0.5, 0.1816], ["C", 0.6667, 0.8333, 0.1816], ["C", 0.5, 1.0, 0.1816], ["C", 0.6667, 0.3333, 0.1816], ["C", 0.8333, 0.6667, 0.1816], ["C", 0.8333, 0.1667, 0.1816], ["Si", 1.0, 0.5, 0.2236], ["Si", 0.1667, 0.8333, 0.2236], ["Si", 0.0, 0.0, 0.2236], ["Si", 0.1667, 0.3333, 0.2236], ["Si", 0.3333, 0.6667, 0.2236], ["Si", 0.3333, 0.1667, 0.2236], ["Si", 0.5, 0.5, 0.2236], ["Si", 0.6667, 0.8333, 0.2236], ["Si", 0.5, 1.0, 0.2236], ["Si", 0.6667, 0.3333, 0.2236], ["Si", 0.8333, 0.6667, 0.2236], ["Si", 0.8333, 0.1667, 0.2236], ["C", 0.1667, 0.6667, 0.2376], ["C", 0.3333, 0.0, 0.2376], ["C", 0.1667, 0.1667, 0.2376], ["C", 0.3333, 0.5, 0.2376], ["C", 0.5, 0.8333, 0.2376], ["C", 0.5, 0.3333, 0.2376], ["C", 0.6667, 0.6667, 0.2376], ["C", 0.8333, 0.0, 0.2376], ["C", 0.6667, 0.1667, 0.2376], ["C", 0.8333, 0.5, 0.2376], ["C", 0.0, 0.8333, 0.2376], ["C", 0.0, 0.3333, 0.2376], ["H", 0.1667, 0.6667, 0.2614], ["H", 0.3333, 0.0, 0.2614], ["H", 0.1667, 0.1667, 0.2614], ["H", 0.3333, 0.5, 0.2614], ["H", 0.5, 0.8333, 0.2614], ["H", 0.5, 0.3333, 0.2614], ["H", 0.6667, 0.6667, 0.2614], ["H", 0.8333, 0.0, 0.2614], ["H", 0.6667, 0.1667, 0.2614], ["H", 0.8333, 0.5, 0.2614], ["H", 0.0, 0.8333, 0.2614], ["H", 0.0, 0.3333, 0.2614], ["O", 0.3676, 0.9621, 0.704], ["O", 0.7108, 0.2948, 0.8693], ["O", 0.7884, 0.6383, 0.7989], ["O", 0.9958, 0.5183, 0.6447], ["O", 0.8205, 0.5266, 0.9166], ["O", 0.6327, 0.7388, 0.9108], ["Al", 0.8289, 0.0047, 0.6605], ["Al", 0.6792, 0.4878, 0.9433], ["O", 0.1927, 0.6217, 0.6965], ["Al", 0.1566, 0.4565, 0.7163], ["O", 0.9821, 0.3143, 0.713], ["O", 0.8296, 0.6451, 0.9635], ["Al", 0.4054, 0.2159, 0.9269], ["O", 0.4493, 0.136, 0.8044], ["O", 0.1397, 0.3283, 0.9634], ["O", 0.7204, 0.1526, 0.7519], ["O", 0.2053, 0.4261, 0.8039], ["Al", 0.6433, 0.14, 0.9447], ["O", 0.2117, 0.5603, 0.7501], ["Al", 0.0343, 0.9674, 0.8237], ["Zr", 0.2393, 0.1991, 0.8644], ["O", 0.0413, 0.6019, 0.7941], ["O", 0.493, 0.4952, 0.6453], ["Al", 0.7922, 0.4795, 0.8788], ["Zr", 0.5122, 0.5495, 0.8865], ["Al", 0.5711, 0.229, 0.8381], ["O", 0.929, 0.0367, 0.9143], ["Zr", 0.4146, 0.915, 0.8159], ["O", 0.6827, 0.8278, 0.6445], ["O", 0.5278, 0.0504, 0.8517], ["Al", 0.4226, 0.2682, 0.7861], ["O", 0.0184, 0.0325, 0.9628], ["O", 0.2635, 0.249, 0.7646], ["O", 0.2284, 0.1345, 0.909], ["O", 0.4692, 0.4322, 0.8058], ["O", 0.3473, 0.1834, 0.6453], ["O", 0.1522, 0.1572, 0.8207], ["O", 0.5096, 0.2999, 0.7502], ["O", 0.9458, 0.6035, 0.8585], ["Zr", 0.4787, 0.1278, 0.6774], ["Al", 0.6437, 0.5378, 0.824], ["Al", 0.8281, 0.4935, 0.6611], ["O", 0.5234, 0.4041, 0.9156], ["O", 0.034, 0.3271, 0.9139], ["O", 0.6332, 0.9597, 0.8068], ["Zr", 0.168, 0.5098, 0.9319], ["O", 0.3566, 0.686, 0.81], ["Al", 0.6144, 0.1212, 0.886], ["O", 0.9506, 0.186, 0.785], ["O", 0.3702, 0.5573, 0.9165], ["O", 0.667, 0.5262, 0.8629], ["O", 0.501, 0.0156, 0.6447], ["O", 0.5713, 0.6661, 0.8349], ["Al", 0.8864, 0.6181, 0.7305], ["Al", 0.0595, 0.9894, 0.9267], ["O", 0.0444, 0.8864, 0.7893], ["O", 0.3335, 0.4355, 0.8588], ["Al", 0.6504, 0.6538, 0.6588], ["Al", 0.1292, 0.2505, 0.7904], ["O", 0.6656, 0.3259, 0.9629], ["Al", 0.6674, 0.2872, 0.7419], ["O", 0.9764, 0.9965, 0.646], ["O", 0.8142, 0.7266, 0.7432], ["O", 0.8091, 0.4575, 0.7553], ["O", 0.1669, 0.811, 0.6456], ["O", 0.8497, 0.8944, 0.8167], ["O", 0.8476, 0.5394, 0.6968], ["Al", 0.5098, 0.6729, 0.9452], ["O", 0.6497, 0.8234, 0.9643], ["Zr", 0.3024, 0.784, 0.7289], ["O", 0.521, 0.1506, 0.9161], ["Zr", 0.1037, 0.7707, 0.8758], ["O", 0.5363, 0.5272, 0.9636], ["O", 0.1269, 0.6564, 0.911], ["O", 0.1929, 0.3319, 0.6461], ["Zr", 0.6825, 0.8142, 0.7242], ["O", 0.5112, 0.0045, 0.9656], ["O", 0.7851, 0.0085, 0.6988], ["Al", 0.8443, 0.5066, 0.7937], ["O", 0.4255, 0.2354, 0.8576], ["O", 0.6882, 0.0595, 0.9136], ["O", 0.6936, 0.3842, 0.8152], ["O", 0.8213, 0.1476, 0.6445], ["O", 0.1355, 0.8162, 0.9629], ["Al", 0.7448, 0.933, 0.9034], ["O", 0.0725, 0.7328, 0.7391], ["Al", 0.9958, 0.6728, 0.9395], ["Al", 0.1965, 0.5731, 0.7886], ["O", 0.4931, 0.7928, 0.7317], ["O", 0.8001, 0.6368, 0.644], ["O", 0.0983, 0.9628, 0.8588], ["O", 0.7757, 0.9148, 0.7632], ["O", 0.7173, 0.9383, 0.8663], ["Al", 0.1116, 0.7789, 0.7765], ["O", 0.3471, 0.6575, 0.9642], ["O", 0.8254, 0.1731, 0.9629], ["O", 0.6392, 0.6609, 0.6957], ["O", 0.4079, 0.2641, 0.6954], ["O", 0.3463, 0.1814, 0.9631], ["Al", 0.8483, 0.8095, 0.7801], ["O", 0.2988, 0.8521, 0.774], ["O", 0.0145, 0.5231, 0.9624], ["O", 0.2846, 0.3957, 0.707], ["O", 0.0164, 0.8205, 0.9134], ["O", 0.6678, 0.2246, 0.7041], ["Al", 0.3603, 0.3086, 0.7295], ["Al", 0.3802, 0.5326, 0.8227], ["Al", 0.8074, 0.1784, 0.7144], ["O", 0.6778, 0.3392, 0.6452], ["Al", 0.7716, 0.0636, 0.7797], ["O", 0.2521, 0.8289, 0.843], ["Al", 0.9795, 0.1883, 0.941], ["Al", 0.3323, 0.3353, 0.6678], ["O", 0.3182, 0.6567, 0.6432], ["Al", 0.1747, 0.6618, 0.6599], ["Al", 0.6868, 0.8636, 0.8326]]}, "definitions": "The barrier for holes is the channel's valence edge less the insulator's, and that for electrons is the insulator's conduction edge less the channel's. By our own rule, the glass's valence edge passes over one filled level for every 20 anions, which in oxides usually puts it 0.2 to 0.7 eV under the highest, and with nitrogen can put it further. Its conduction edge passes over up to as many empty levels that are spread over fewer than ten atoms.", "notes_on_the_results": {"known_limit": "Against 12 measured cases on GaN and SiC, ten of this method's conduction edges were within about 0.8 eV, as often high as low. MgO's was about 3 eV too low, and that of an oxide of Al and Ti 1.5 eV too high. So a change in the barrier for electrons between insulators was no better than predicting none. "}, "run_times": ["r²SCAN and HSE06 on the channel's crystal (8 atoms): 8 s on 16 vCPUs (Intel Xeon).", "melt, quench and vibrations of the glass with PET-MAD, 6 runs (117 atoms): 1,742 to 2,036 s each on 4 vCPUs (AMD EPYC).", "r²SCAN relaxation of the glass in the DFT code, 6 runs (117 atoms): 76 to 155 s each on 16 vCPUs (AMD EPYC).", "levels of the glass in the DFT code, once with HSE06 and twice with dielectric-dependent PBE0, 6 runs (117 atoms): 183 to 351 s each on 16 vCPUs (AMD EPYC, Intel Xeon).", "melt and quench of the insulator on the channel with PET-MAD, 10 runs (284 atoms): 899 to 1,147 s each on 16 vCPUs (AMD EPYC, Intel Xeon).", "r²SCAN relaxation of the stack in the DFT code, 10 runs (380 atoms): 129 to 370 s each on 16 vCPUs (AMD EPYC, Intel Xeon)."]}